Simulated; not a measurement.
{"fragment": "CH3N(CH3)CH2CH2NCH3", "formula": "C5H13N2", "face": "CoSi₂(111)", "about": "Part of a network of reactions for the thermal atomic layer deposition of CoSi2 on itself. The slab was cut from the crystal at rev-vdW-DF2's lattice (a = 5.349 Å), and is 10.7 Å thick, with its lowest 50% of atoms held and Si outermost. In rev-vdW-DF2 it had the lowest surface energy of 18 endings of 9 low-index faces that aren't polar, each in its smallest cell, at chemical potentials midway between those of the film's equilibria with its two neighbouring solids. In rev-vdW-DF2's tests of this slab with Cl, CO and an adatom, a finer k-mesh than the energies' moved an energy of adsorption by up to 0.02 eV (1.6%), a wider cell (where the site was the same) by 0.01 eV (1.2%), and more held layers by 0.09 eV (7.5%), where the percentages are of those energies' mean size.", "method": "Plane-wave PAW DFT. rev-vdW-DF2 made the structures and vibrations, from starts that learned potentials proposed, and r²SCAN+rVV10, optB88-vdW and RPBE are single points on those structures. optB88-vdW is close kin to rev-vdW-DF2, so their agreement shows little, and RPBE has no dispersion, so it binds large fragments too weakly. A star marks what is adsorbed. Each fragment is alone in its cell on a clean face, where a film that grows is crowded and rough. Energies are electronic, with no zero-point energy unless they say so. The slab is Co36Si72, with its lowest 54 atoms held, in a cell of 1.12 nm² by 27.5 Å, with a dipole correction. Its k-mesh is 2×2 shifted for structures and 3×3 shifted for energies, which are extrapolated from a Gaussian smearing of 0.2 eV. Each energy had a search for lower electronic states. rev-vdW-DF2's also tested for a magnet, and the other methods have spin only where it found one. Free molecules and solids were relaxed in rev-vdW-DF2 too, in cells and meshes of their own, and each method has one cutoff for them and the slab. Atoms count as bonded within 1.22 times the sum of their covalent radii plus 0.1 Å, and hollows of different stacking aren't told apart. Wavenumbers are with the slab held still, so by the reduced mass the stretch of a bond to one of its atoms is too low, by up to about half where that atom is much the lighter.", "search": "The learned potential PET-MAD relaxed 112 starts, which were made by docking it at random sites. It then tried 96 changes to the lowest. Another learned potential relaxed 144 more starts. DFT relaxed 5 of the proposed structures.", "known_errors": ["Against 9 binding energies of H, O and small molecules on Ru, Rh and Ir, derived from measurements, the mean absolute error was 0.33 eV (29% of the mean size) in rev-vdW-DF2, 0.49 (43%) in r²SCAN+rVV10, 0.33 (29%) in optB88-vdW and 0.29 (25%) in RPBE. In rev-vdW-DF2, all of them were too strong. RPBE's error is mostly that of NH₃ and two alkanes, which it binds too weakly or not at all. In rev-vdW-DF2, 7 differences between them of over 0.2 eV (0.61 on average) were 25% off, and 100% had the right sign. So rev-vdW-DF2 missed our pass mark (0.2 eV and 25%, with differences under 50% off and 85% right in sign). Trends between faces are barely tested. No measured case had a halogen, a precursor or a large ligand, or was on Mo or a compound.", "A random 75 early fragments were searched again, about three times as hard and from another seed. In rev-vdW-DF2 that found a state over 0.1 eV lower (3% of a mean formation energy) in 6 of them, by at most 0.8 eV. The larger ones among them had had about 50 to 65 starts on PET-MAD, where later ones have 112."], "first_starts_that_became_something_else_on_PET-MAD": {"CH3N(CH3)CH2CHNCH3* + H*": 8, "CH3N(CH3)CH2CH2NCH2* + H*": 6}, "formation_energy_eV": {"reaction": "5 CH4(g) + 2 NH3(g) → CH3N(CH3)CH2CH2NCH3* + 6.5 H2(g)", "rev-vdW-DF2": 3.39, "r²SCAN+rVV10": 3.73, "optB88-vdW": 3.33, "RPBE": 6.15, "range": "2.82 eV, 68% of their mean size (0.40 eV without RPBE)", "signs": "agree"}, "in_rev-vdW-DF2": {"bonded": "N to 1 Co and 1 Si; N to 1 Si", "bonds_to_the_slab_Å": {"N5–Si(s)": [1.83], "N5–Co(s)": [2.15], "N12–Si(s)": [2.2]}, "own_bonds_Å": {"C1–N5": 1.47, "N5–C6": 1.47, "C6–C9": 1.53, "C9–N12": 1.49, "N12–C13": 1.48, "N12–C17": 1.48}, "bader_charge_e": -0.63, "bader_charges_e": {"C1": 0.3, "N5": -1.31, "C6": 0.31, "C9": 0.29, "N12": -1.04, "C13": 0.28, "C17": 0.28}, "work_function_eV": {"clean": 5.15, "with_it": 3.51}, "d_band_centre_of_the_bonded_atoms_when_clean_eV": -1.26, "largest_move_of_a_slab_atom_Å": 0.29, "wavenumbers_cm-1": "54 96 115 135 157 185 224 242 281 293 297 306 336 413 436 447 516 604 773 861 909 962 1000 1001 1040 1069 1076 1097 1140 1152 1171 1221 1273 1292 1326 1369 1388 1398 1409 1415 1417 1421 1427 1430 1437 1441 1446 2898 2904 2910 2912 2918 2956 2972 3001 3005 3017 3032 3039 3044", "poses_and_their_eV_above_it_on_the_structures_mesh": [["N to 1 Co and 1 Si; N to 1 Si", 0.0], ["N to 1 Co and 1 Si; N to 1 Si", 0.02], ["N to 1 Si (×2)", 0.13], ["N to 1 Si (×2)", 0.16]], "structure_Å": "C1 0.00 0.00 2.25; H2 0.60 0.67 1.63; H3 0.67 -0.48 2.99; H4 -0.74 0.61 2.78; N5 -0.64 -1.04 1.42; C6 -1.35 -1.99 2.30; H7 -1.65 -2.87 1.71; H8 -0.64 -2.34 3.07; C9 -2.56 -1.34 2.97; H10 -2.45 -0.25 2.95; H11 -2.63 -1.65 4.03; N12 -3.86 -1.64 2.32; C13 -4.84 -0.62 2.78; H14 -4.53 0.37 2.42; H15 -5.83 -0.85 2.37; H16 -4.88 -0.62 3.88; C17 -4.34 -2.98 2.74; H18 -4.47 -2.99 3.84; H19 -5.30 -3.19 2.25; H20 -3.62 -3.75 2.44; Co(s) -1.66 -0.51 -0.39; Si(s) 0.35 -1.66 0.02; Si(s) -3.65 -1.61 0.14"}, "run_times": ["a search for a fragment's poses with the learned potential PET-MAD (128 atoms): 1,465 s on 16 vCPUs (Intel Xeon).", "relaxations with a learned potential, and not DFT (128 atoms): 32 s on one shared H100.", "rev-vdW-DF2 relaxation of a slab, 6 runs (108 to 128 atoms): 32 to 2,309 s each on 16 vCPUs (AMD EPYC, Intel Xeon).", "rev-vdW-DF2 single point on a slab, with a search for lower electronic states, 3 runs (108 to 128 atoms): 19 to 268 s each on 16 vCPUs (AMD EPYC).", "r²SCAN+rVV10 single point on a slab, with a search for lower electronic states, 2 runs (108 to 128 atoms): 115 to 320 s each on 16 vCPUs (AMD EPYC, Intel Xeon).", "optB88-vdW single point on a slab, with a search for lower electronic states, 2 runs (108 to 128 atoms): 45 to 49 s each on 16 vCPUs (AMD EPYC).", "RPBE single point on a slab, with a search for lower electronic states, 2 runs (108 to 128 atoms): 34 to 52 s each on 16 vCPUs (AMD EPYC).", "rev-vdW-DF2 force constants of an adsorbate by finite differences in the DFT code, 4 runs (128 atoms): 447 to 1,763 s each on 16 vCPUs (AMD EPYC, Intel Xeon)."]}